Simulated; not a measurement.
{"material": "A free film of rutile (P4₂/mnm) SnO2 with (101) faces, 6 layers of cations thick, at its crystal's own lattice, with 1 × (O added as a peroxide) on each face of the cell", "series": ["A free film of rutile (P4₂/mnm) SnO2 with (101) faces, 6 layers of cations thick, at its crystal's own lattice, with both faces ended alike. What changes is the ending."], "method": "Plane-wave PAW DFT in VASP 6.6.1, with static nuclei and a 600 eV cutoff, on a neutral periodic film of Sn12O26 with 14 Å of vacuum and a dipole correction. It was cut from the crystal's r²SCAN+rVV10 structure (indexed on a cell of 4.748, 4.748 and 3.201 Å at 90.0°, 90.0° and 90.0°), with a face of 4.748 × 5.726 Å at 90.0°. Energies are on a 2×3 k-mesh that is shifted off Γ. Levels are on a 4×4 one with Γ, which can miss a band's edge, and so are HSE06's energies, as differences from r²SCAN+rVV10's. One-shot HSE06 is HSE06's energy and levels on r²SCAN+rVV10's orbitals, without self-consistency. There is no vibrational energy, substrate or electrode. The learned potential PET-MAD, with an electrostatic term of ours, relaxed 369 arrangements of a face on 1 cut of the crystal, with the inside held, and then 44 whole films. With its steps, r²SCAN+rVV10 relaxed 3 structures, and this is the lowest that keeps the phase. The others ended +0.00 and +0.01 eV from it. No larger cell was searched, and no other phase unless the film fell into it. Every atom was free, with no symmetry. The other functionals' values are single points on that structure and on its crystal's. By our own marks, a film keeps its phase if at most a twentieth of its middle layers' bonds break, as few are new, and as vectors they lie within 0.35 Å of the crystal's on average. A bond that moves by over 1.2 Å counts as broken.", "known_errors": ["We have no measured energy for this sort of ending.", "The crystals' ionisation energies in HSE06, one-shot or self-consistent, against 9 from photoemission on oxides and GaN: 7% off on average (our mark is 10%), and 3 are too large in size; the changes between them are 71% off (mark 50%), and 24 of 27 go the right way. This missed our marks.", "A search with twice the effort, from another seed, found a lower form, by over 0.02 J/m², in 3 of 34 films with an ending or moved ions that keep their phase. The largest gain was 0.09 J/m², or 8% of their mean surface energy.", "The records give the forms so found, but a film with no such start may have missed as much.", "In PBEsol, Quantum ESPRESSO's energies for each area differ from VASP's by 1.1% on average, in 82 of our bare films.", "On average over the 16 of our bare SnO2 films that had both, one-shot HSE06 differs from self-consistent HSE06 by 1.1% in the energy for each area, +0.05 eV (+0.6%) in the ionisation energy and +0.01 eV (+0.5%) in the gap."], "thickness_at_the_crystal's_density_nm": 1.59, "r²SCAN+rVV10_phase": "Of the 36 bonds that its middle has as cut, it has broken 0, and it has made 0 new. As vectors they lie 0.02 Å from the crystal's. The coordination there is 6.0. So it keeps its phase.", "energies": {"about": "The film's energy over that of its crystal and the gases, for the area of its two faces, so it's their mean. The cell takes up 1 O2, as free molecules at 0 K.", "surface_energy_J_per_m2": {"r²SCAN+rVV10": 2.372, "r²SCAN": 2.214, "PBEsol": 1.949, "LDA": 2.038, "one-shot HSE06": 2.191, "spread_as_percent_of_the_main_value": 18}, "the_compound's_usual_phase": "rutile (P4₂/mnm)", "the_film's_energy_over_that_phase's_crystal_and_the_gases_meV_per_cation": {"r²SCAN+rVV10": 670.9, "r²SCAN": 626.2, "PBEsol": 551.1, "LDA": 576.4, "one-shot HSE06": 619.6}, "coverage": "3.68 × (O added as a peroxide) per nm²", "energy_of_the_change_from_the_bare_film_eV": {"for": "each (O added as a peroxide)", "r²SCAN+rVV10": 0.747, "r²SCAN": 0.833, "PBEsol": 0.665, "LDA": 0.403, "one-shot HSE06": 0.934, "methods_agree_on_the_sign": "yes"}}, "r²SCAN+rVV10_stress": {"about": "The film's stress beyond its crystal's, as the mean of its two faces. It's positive where a face would shrink, and x is along the cell's first axis.", "surface_stress_N_per_m": {"xx": 1.31, "yy": 1.01, "xy": 0.0}}, "levels_eV": {"the_top's_vacuum_over_the_bottom's": {"r²SCAN+rVV10": 0.0, "r²SCAN": 0.0, "PBEsol": 0.0, "LDA": 0.0}, "about_the_edges": "Against the vacuum beside each face. The film's own edges are its last filled and first empty levels, wherever in the film they lie. The crystal's edges are those of the bulk, placed by the mean potential at the middle layers' cations, so they leave out surface states and confinement.", "the_film's_own_edges": {"r²SCAN+rVV10": {"top": {"ionisation_energy": 7.63, "electron_affinity": 6.62}, "bottom": {"ionisation_energy": 7.63, "electron_affinity": 6.62}, "gap": 1.01}, "one-shot HSE06": {"top": {"ionisation_energy": 8.56, "electron_affinity": 6.44}, "bottom": {"ionisation_energy": 8.56, "electron_affinity": 6.44}, "gap": 2.12}}, "the_crystal's_edges": {"r²SCAN+rVV10": {"top": {"ionisation_energy": 8.65, "electron_affinity": 6.87}, "bottom": {"ionisation_energy": 8.65, "electron_affinity": 6.88}, "gap": 1.78}, "one-shot HSE06": {"top": {"ionisation_energy": 9.52, "electron_affinity": 6.65}, "bottom": {"ionisation_energy": 9.52, "electron_affinity": 6.65}, "gap": 2.87}}, "change_in_the_crystal's_ionisation_energy_from_the_bare_film_as_the_faces'_mean": {"r²SCAN+rVV10": 0.86, "one-shot HSE06": 0.86, "methods_agree_on_the_sign": "yes"}, "a_triplet's_energy_over_this_state_in_r²SCAN+rVV10": "about 2.5. "}, "r²SCAN+rVV10_structure": {"about": "Coordinations are Hoppe's effective ones, with their weighted bond lengths. An anion's charge is Bader's, with its hydrogens'. A face's anions are those down to 1.2 Å under its outer layer of cations.", "space_group_within_0.05_A": "P2_1", "its_cut_leaves_two_like_faces": true, "the_crystal": {"coordination": 6.0, "bond_A": 2.061, "bader_charge_e": 2.6, "anions": ["4 O on 3 cations at 2.06 Å, -1.30 e"]}, "layers_of_cations_from_the_top": {"coordination": [5.1, 6.0, 6.0, 6.0, 6.0, 5.1], "bond_A": [2.043, 2.06, 2.061, 2.061, 2.06, 2.043], "bader_charge_e": [2.48, 2.6, 2.6, 2.6, 2.6, 2.48]}, "spacings_between_them_A": [2.629, 2.661, 2.652, 2.661, 2.629], "their_changes_from_the_crystal's_percent": [-0.9, 0.3, -0.1, 0.3, -0.9], "each_face's_anions_and_any_foreign_ones_inside": {"top": ["1 O on 2 cations at 1.97 Å, -1.21 e", "2 O on 3 cations at 2.09 Å, -1.27 e", "1 O of a peroxide on 1 cation at 2.01 Å, -0.53 e", "1 O of a peroxide on 2 cations at 2.22 Å, -0.67 e"], "bottom": ["1 O on 2 cations at 1.97 Å, -1.21 e", "2 O on 3 cations at 2.09 Å, -1.27 e", "1 O of a peroxide on 1 cation at 2.01 Å, -0.53 e", "1 O of a peroxide on 2 cations at 2.22 Å, -0.67 e"]}, "cell_A": [[4.748, 0.0, 0.0], [0.0, 5.726, 0.0], [0.0, 0.0, 30.4]], "fractional_positions": {"O": "0.3714 0.4424 0.7697; 0.0878 0.4313 0.7489; 0.3004 0.9315 0.7437; 0.6800 0.3362 0.6928; 0.8010 0.8378 0.6928; 0.2943 0.6005 0.6584; 0.1803 0.1067 0.6548; 0.6847 0.0197 0.6046; 0.8007 0.5217 0.6043; 0.1872 0.7902 0.5703; 0.3053 0.2932 0.5702; 0.6878 0.7094 0.5173; 0.8030 0.2087 0.5172; 0.3030 0.9787 0.4829; 0.1878 0.4779 0.4827; 0.8053 0.8941 0.4298; 0.6871 0.3971 0.4297; 0.3006 0.6657 0.3957; 0.1847 0.1677 0.3954; 0.6802 0.0806 0.3452; 0.7942 0.5868 0.3416; 0.3009 0.3496 0.3072; 0.1798 0.8511 0.3072; 0.8004 0.2558 0.2563; 0.5878 0.7561 0.2512; 0.8713 0.7449 0.2303", "Sn": "0.4789 0.6488 0.7189; 0.0112 0.1302 0.7163; 0.4983 0.3130 0.6315; 0.9915 0.8106 0.6308; 0.4937 0.0008 0.5438; 0.9965 0.4996 0.5435; 0.4965 0.6878 0.4565; 0.9937 0.1866 0.4562; 0.4914 0.3767 0.3692; 0.9982 0.8743 0.3685; 0.5111 0.0571 0.2837; 0.9787 0.5386 0.2811"}}, "run_times": ["a crystal's r²SCAN+rVV10 relaxation in VASP, with steps from PET-MAD (6 atoms): 398 s on 16 vCPUs (AMD EPYC).", "a search of the faces with the learned potential PET-MAD, 5 runs (36 to 38 atoms): 125 to 397 s each on 16 vCPUs (AMD EPYC).", "a film's r²SCAN+rVV10 relaxation in VASP, with steps from PET-MAD, 6 runs (36 to 38 atoms): 963 to 2,134 s each on 16 vCPUs (AMD EPYC, Intel Xeon).", "relaxations with the learned potential PET-MAD, 2 runs (36 to 38 atoms): 28 to 35 s each on 8 vCPUs (AMD EPYC).", "a film's single points in VASP, in r²SCAN+rVV10, r²SCAN, PBEsol and the LDA, with Bader's charges by critic2, 2 runs (36 to 38 atoms): 1,123 to 1,234 s each on 16 vCPUs (AMD EPYC, Intel Xeon).", "a film's r²SCAN+rVV10 single point in VASP, as a triplet (38 atoms): 1,450 s on 16 vCPUs (AMD EPYC).", "a film's one-shot HSE06 single point in VASP, after one in r²SCAN+rVV10, 2 runs (36 to 38 atoms): 1,550 to 1,583 s each on 16 vCPUs (AMD EPYC, Intel Xeon).", "a crystal's single points in VASP, in r²SCAN+rVV10, r²SCAN, PBEsol and the LDA, with Bader's charges by critic2 (6 atoms): 233 s on 8 vCPUs (AMD EPYC).", "a crystal's one-shot HSE06 single point in VASP, after one in r²SCAN+rVV10, 2 runs (6 atoms): 336 to 343 s each on 16 vCPUs (AMD EPYC).", "a crystal's single points in VASP, in r²SCAN+rVV10, r²SCAN, PBEsol and the LDA, with Bader's charges by critic2 (6 atoms): 265 s on 16 vCPUs (Intel Xeon).", "a molecule's r²SCAN+rVV10 relaxation in VASP, with steps from PET-MAD, and its single points in the other functionals (2 atoms): 832 s on 16 vCPUs (AMD EPYC)."]}